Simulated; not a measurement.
{"formula": "Bi", "space_group": "R-3m", "property": "dilute substitutional solute", "of": {"solute": "Sn"}, "method": {"name": "r²SCAN+rVV10 supercell, relaxed in a fixed cell and corrected for its strain", "program": "dft", "known_error": "In pure non-magnetic metals, plain r²SCAN missed 22 measured heats of solution by 0.13 eV on average and up to 0.5, 32 changes of volume by 0.6 Å³ and up to 3.8, with transition metals' the worst, and 18 bindings with a vacancy by 0.07 eV and up to 0.2, and all three heats at saturation were 0.3 to 0.7 eV too high."}, "notes": ["One atom of Sn took the place of one of Bi in a supercell of 50 atoms that repeats every 12.0 Å, and the atoms were relaxed in the fixed cell.", "No site between the atoms was calculated. Each relaxation kept its starting symmetry, so a lower form with less would have been missed. Zero-point motion and the entropy of vibrations are left out.", "The values leave out spin–orbit coupling."], "structure": {"cell": {"a": 4.52, "c": 12.042}, "sites": [["Bi", "6c", 0, 0, 0.2336]], "relaxed_in": "r²SCAN+rVV10", "starting_structure": "a measured one from the Crystallography Open Database"}, "values": {"replaces": "Bi", "heat_of_solution_from_its_element_eV": 0.21, "heat_of_solution_at_saturation_eV": 0.21, "change_of_volume_Å3_per_solute_atom": -8.1}, "ground_state": {"method": "r²SCAN+rVV10", "program": "dft", "energy_above_hull_meV_per_atom": 0, "magnetic_order": "none"}, "notes_on_the_results": {"notes": ["Its heat of solution is 0.21 eV, counted from grey Sn (space group Fd-3m). None of the compounds of Sn that were calculated would form first, so the heat at saturation is the same. The higher that is, the less dissolves. r²SCAN+rVV10 puts grey tin about 0.1 eV too low beside the metal, which raises a heat that is counted from it.", "Relaxing moves the nearest atoms: 6 Bi by 0.07 Å inwards on average. By the cell's stress and the host's bulk modulus, each atom of Sn would shrink the crystal by 8.1 Å³, or 23% of a mean atom's volume. No moment was put on the solute."]}, "run_times": {"this_property": ["Choice of a supercell: 4 s on 16 vCPUs (AMD EPYC).", "r²SCAN+rVV10 single point, 3 runs (2 atoms, 3,125 k-points): 7 to 12 s each on 4 vCPUs (AMD EPYC), summing to 29 s.", "r²SCAN+rVV10 single point (50 atoms, 5×5×5 k-mesh): 2.5 min on 16 vCPUs (AMD EPYC).", "r²SCAN+rVV10 relaxation in a fixed cell, 2 runs (50 atoms, 3×3×3 k-mesh): 78 s (6 steps) and 2.3 min (4 steps) on 16 vCPUs (AMD EPYC).", "Together these used 1.7 vCPU-hours.", "Its runs, timed or not, include those on the perfect crystal, but not any shared ones behind its elements' energies and its competing phases."]}}